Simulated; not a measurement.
{"formula": "K2Hg3Sn2S8", "space_group": "Aea2", "property": "relaxed structure and ground state", "method": {"name": "r²SCANh", "program": "dft", "in_general": "The crystal is relaxed with density functional theory in a plane-wave PAW code, using r²SCANh, a hybrid of r²SCAN with a tenth of exact exchange, with spin. DFT starts from a learned potential's guess (PET-MAD or PET-OMat) where that lies near the starting structure, and from the starting structure too where the guess goes far. A few collinear magnetic orders are tried wherever a moment survives, and the relaxation keeps the starting symmetry unless such an order lowers it. All this is at 0 K, for perfectly ordered crystals, without zero-point energy, spin–orbit coupling, a Hubbard U or long-range dispersion forces. Here r²SCAN relaxes each crystal first and searches its magnetic orders. r²SCANh then relaxes it again on a coarser k-mesh, and its energy is corrected to the usual mesh by the change that r²SCAN shows between the two. That leaves an error of about 2 meV per atom in an insulator, and up to 20 in a metal. Where both functionals give a crystal no moments and a gap of over 0.15 eV, and r²SCAN shows that the coarser mesh displaces its structure, that is corrected in the same way."}, "structure": {"cell": {"a": 19.762, "b": 10.019, "c": 8.55}, "sites": [["K", "8b", 0.1195, 0.2092, 0], ["Hg", "4a", 0, 0, 0.3565], ["Hg", "8b", 0.2467, 0.4629, 0.185], ["Sn", "8b", 0.134, 0.2155, 0.503], ["S", "8b", 0.0302, 0.2267, 0.3514], ["S", "8b", 0.1276, 0.0148, 0.6581], ["S", "8b", 0.1333, 0.4156, 0.66], ["S", "8b", 0.231, 0.2142, 0.3451]], "relaxed_in": "r²SCANh", "starting_structure": "a measured one from the Crystallography Open Database", "before_relaxation": {"space_group": "Aea2", "cell": {"a": 19.563, "b": 9.853, "c": 8.467}, "sites": [["K", "8b", 0.1163, 0.2066, 0], ["Hg", "4a", 0, 0, 0.3543], ["Hg", "8b", 0.2452, 0.4607, 0.1953], ["Sn", "8b", 0.1332, 0.215, 0.5071], ["S", "8b", 0.0308, 0.2302, 0.3483], ["S", "8b", 0.125, 0.0108, 0.6609], ["S", "8b", 0.1328, 0.4167, 0.665], ["S", "8b", 0.233, 0.2126, 0.3537]]}}, "values": {"volume_Å3_per_atom": 28.21, "density_g_per_cm3": 4.61, "formation_energy_eV_per_atom": -0.674, "band_gap_eV": 2.31, "least_direct_gap_eV": 2.9, "magnetic_order": "none"}, "measured": ["Measured at an unlisted temperature: a = 19.563 Å, b = 9.853 Å and c = 8.467 Å (Liao et al., Journal of the American Chemical Society, 2003; COD 4114010). The relaxed volume is 3.7% larger. In the measured cell, the relaxed fractional coordinates put every atom within 0.08 Å of its measured place."], "notes_on_the_results": {"notes": ["Relaxed K₂Hg₃Sn₂S₈: space group Aea2, 30 atoms in the primitive cell, 28.21 Å³ per atom, 4.61 g/cm³", "Neighbours: K has 8 S at 3.24 to 3.68 Å [KS₈ triangular dodecahedron]. Hg1 has 4 S (2 at 2.35 and 2 at 3.24 Å, the nearest two 178° apart) [HgS₄, with angles of 87, 92, 117 and 178°; 2 more S at 3.61 Å]. Hg2 has 4 S (2 at 2.42 to 2.43 and 2 at 2.86 to 2.90 Å, the nearest two 169° apart) [HgS₄, with angles of 89 to 169°]. Sn has 4 S (1 at 2.35, 2 at 2.41 and 1 at 2.43 Å) [SnS₄ tetrahedron, angles 105 to 113°]. S1 and S2 have 1 Hg at 2.35 to 2.42 Å, 1 Sn at 2.41 to 2.43 Å (Hg–S–Sn 99 to 100°) and 2 K at 3.28 to 3.52 Å. S3 has 1 Sn at 2.41 Å, 2 Hg at 2.43 and 3.24 Å and 2 K at 3.26 and 3.58 Å. S4 has 1 Sn at 2.35 Å, 2 Hg at 2.86 and 2.90 Å and 2 K at 3.24 and 3.68 Å. The shortest Hg–Sn distance is 3.64 Å and K–Hg 3.91 Å.", "Formation energy: −0.674 eV per atom, from bcc K (space group Im-3m), bcc Hg (space group Im-3m; r²SCANh puts this form 12 meV per atom lower than α-Hg), grey Sn (space group Fd-3m) and orthorhombic S₈ (space group Fddd).", "Magnetism: no moments.", "r²SCAN had relaxed the crystal to 28.29 Å³ per atom.", "Band gap (r²SCANh): 2.31 eV, indirect, from the zone-boundary point k = (0, 1, 0) to Γ. The least direct gap is 2.90 eV, at Γ. On this structure r²SCAN's gap is 1.74 eV, and its least direct gap is 2.30 eV. Here k is in the reciprocal axes of the conventional cell."]}, "run_times": {"this_calculation": ["r²SCAN single point, 3 runs (30 atoms): from 22 s (48 k-points) to 73 s (50 k-points) on 16 vCPUs, summing to 2.1 min.", "r²SCAN single point (30 atoms, 9 k-points): 21 s on 4 vCPUs (AMD EPYC).", "r²SCAN relaxation (30 atoms, 16 k-points, 6 steps): 76 s on 16 vCPUs (Intel Xeon).", "r²SCANh relaxation (30 atoms, 9 k-points, 7 steps): 2.5 min on 32 vCPUs (AMD EPYC).", "r²SCAN single point with band energies, 2 runs (30 atoms, 16 k-points): 27 s (bands at 8 k-points) and 52 s (bands at 35 k-points) on 16 vCPUs (AMD EPYC).", "r²SCANh single point with band energies (30 atoms, 12 k-points, bands at 1 k-point): 75 s on 32 vCPUs (AMD EPYC).", "Together these used 3.3 vCPU-hours."]}}